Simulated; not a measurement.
{"property": "binding of a point defect to a dislocation", "host": "GaN", "host_structure": "wurtzite", "dislocation": "threading edge (a-type) dislocation", "burgers_vector": "1/3⟨11-20⟩, 3.18 Å long", "line": "[0001]", "glide_plane": "{1-100}", "form": "5/7 ring (rings as seen along the line)", "defect": "Sn in place of Ga", "series": ["Substitutes for Ga, and its vacancy, at the threading edge (a-type) dislocation (5/7 ring) in GaN, by defect", "Sn in place of Ga at the dislocations of GaN, by dislocation"], "definition": "The defect's energy in the perfect crystal less that at its best place found at the core, each over the same cell without it, so that a positive value means attraction. The defect is defined by the atoms added and removed, and may take any shape. The main value has the Fermi level 51% of the way up each method's own gap, which is about as near to the middle as the clean cores stay neutral in HSE06, and on each side the charge that HSE06 makes stable there, among those found. The cores' own bands keep their filling.", "cell": "A periodic cell of 680 atoms, 10.4 Å long along the line, has two straight dislocations of opposite sign. Each lies 17 Å from the nearest other, and the cell was strained to cancel its mean stress, except along the line. One dislocation takes the defect.", "method": "Plane-wave PAW DFT in our DFT code, at 0 K, with no vibrations or spin–orbit coupling. Every run has a cutoff of 330 eV (the middle of its fade, and below the program's default for many elements) and Gaussian smearing of 0.01 eV. r²SCAN relaxed the structures, at its own lattice. The values in HSE06 and a dielectric-dependent r²SCAN hybrid (18.4% exact exchange, which is 1/ε∞ in r²SCAN) are single points on those. Each supercell's energy follows our DFT code's search for lower electronic states, magnetic ones included. The reference is a perfect supercell of 672 atoms with the same length along the line. Forces are under 0.02 eV/Å, at the k-point (¼, ¼, ¼). Charged cells have Kumagai and Oba's correction, with r²SCAN's static permittivity (a mean of 9.9), and the two cells are aligned by the potential at the atoms farthest from the cores. A charge counts only where our own test finds its carriers bound to the defect, and not spread through the cell or along a core. A carrier that only a hybrid's own relaxation would trap is missed.", "search": "At the core the learned potential PET-MAD made 62 relaxations, from unlike sites and from random leaps. At each charge of the main search another learned potential relaxed 41 starts. DFT relaxed 24 structures: the lowest of those and some sites picked for their strain or bonding, and at other charges its own lowest and some with a bond opened. The perfect crystal was searched likewise, with 3 in DFT.", "known_errors": "This kind of calculation missed its small check against measurements. In Si, r²SCAN binds neutral O 44% and neutral B 90% more strongly than measured, and neutral Au 53% more weakly, though measurements average over sites. A weaker check of sites, mostly against images of nitride alloys, passed with 9 of 10: in eight cases in GaN, AlN and diamond (four from one experiment) r²SCAN puts the solute on the observed side of the core, as its size alone would, and in GaN it picks the dislocation that gathers more Al, but not the one that gathers more Mg. Binding energies in other hosts, and the charge levels, are unchecked. In 15 repeats, a cell with 1.8 times the atoms changed r²SCAN's binding by 0.025 eV (3%) on average, and by up to 0.08 eV (20%) for a charged dopant in GaAs. In 5, a longer line changed it by 0.016 eV (1%) on average. In 29 random cases, two searches from different seeds, one twice as wide and neither with exchanges of atoms, gave main values within 0.05 eV in 25. For a vacancy and an interstitial in SiC they differed by 0.6 and 0.7 eV (19 and 66%). In 6 cases the energy at some charge differed by over 0.1 eV, so the other charges and the levels are less sure. On 67 bindings in 14 semiconductors, r²SCAN in VASP differed by 0.024 eV (2%) on average, and at most by 0.18 eV (43%), for Cu in InP. That leaves out five in which VASP ended in another spin state, and those in which it gave no value. In 58 tests of r²SCAN, PBEsol and RPBE on small cells, these settings gave forces within 0.5% of those at 600 eV with the default cores.", "charge": {"at_the_core": 1, "in_the_perfect_crystal": 1}, "binding_energy_eV": {"r²SCAN": 0.6, "HSE06": 0.56, "dielectric-dependent r²SCAN hybrid": 0.61}, "agreement": "All find attraction. They span 0.05 eV, or 8% of their mean size.", "by_charge": {"+1": {"r²SCAN at the core": "4 N at 2.08–2.13 Å, 0.0 μB", "r²SCAN in the perfect crystal": "4 N at 2.04–2.05 Å, 0.0 μB", "binding_eV": {"r²SCAN": 0.6, "HSE06": 0.56}}, "0": {"r²SCAN at the core": "3 N + 1 Ga at 2.04–2.39 Å, 1.0 μB", "r²SCAN in the perfect crystal": "leaves electrons in a band"}, "−1": {"r²SCAN at the core": "3 N + 1 Ga at 1.99–2.41 Å, 0.0 μB", "r²SCAN in the perfect crystal": "leaves electrons in a band"}, "−2": {"r²SCAN at the core": "3 N + 1 Ga at 2.01–2.43 Å, 1.0 μB, but not stable while the clean core is neutral, so the core itself may hold these carriers", "r²SCAN in the perfect crystal": "not calculated"}, "−3": {"r²SCAN at the core": "3 N + 1 Ga at 2.01–2.43 Å, 0.0 μB, but not stable while the clean core is neutral, so the core itself may hold these carriers", "r²SCAN in the perfect crystal": "not calculated"}}, "charge_levels": {"about": "Transitions between the charges that count, in eV above the perfect crystal's valence edge, so with no shallow, hydrogen-like ones. HSE06 has only the charges that r²SCAN makes stable in or near its gap, at the core or in the crystal. The core's are given only within the window in which the clean core stays neutral, as judged by the clean array's bands and by opening a bond to trap two carriers, with like trials of one.", "r²SCAN": {"crystal's_gap": 2.37, "in_the_perfect_crystal": "none found", "window": [1.14, 1.99], "at_the_core": {"+1/0": 1.49, "0/−1": 1.77}, "binding_eV_with_the_Fermi_level_at_the_window's_ends": [0.6, 1.32]}, "HSE06": {"crystal's_gap": 3.21, "in_the_perfect_crystal": "none found", "window": [1.6, 2.8], "at_the_core": {"+1/0": 2.21, "0/−1": 2.23}, "binding_eV_with_the_Fermi_level_at_the_window's_ends": [0.56, 1.73]}}, "by_place": {"about": "r²SCAN's binding at each unlike place that it relaxed, with the charge +1 there and in the perfect crystal.", "columns": ["x from the core's middle (Å)", "y", "the clean site's volume (% over the crystal's)", "nearest atoms", "binding (eV)"], "rows": [[0.1, 3.7, 14.3, "4 N at 2.08–2.13 Å", 0.6], [-1.8, 3.0, 10.7, "4 N at 2.07–2.14 Å", 0.53], [1.1, 0.1, 13.2, "3 N + 1 Ga at 2.01–2.38 Å", 0.42], [-1.0, 0.1, 12.8, "3 N + 1 Ga at 2.01–2.38 Å", 0.4], [-13.5, 0.7, 0.1, "4 N at 2.04–2.06 Å", 0.04, "between the dislocations"], [0.1, -4.7, -6.9, "4 N at 1.99–2.02 Å", -0.34]]}, "structures_in_r²SCAN": {"about": "Of the main states. Atoms are given in Å from the guest, with z along the line, and at the core y normal to {1-100}. The crystal's nearest neighbours are 1.95 Å apart. A Löwdin charge depends on its basis, and suits only a comparison of the two places.", "clean_core": {"period_ang": 5.18, "in_5.18_ang_of_line": {"rings_of_3_4_5_or_7_atoms": {"4": 1, "5": 2, "7": 2}, "atoms_without_their_four_usual_neighbours": {"Ga bonded to 1 Ga and 3 N": 2, "N bonded to 3 Ga and 1 N": 2}}, "shortest_and_longest_bonds_ang": {"Ga–N": [1.87, 2.1], "Ga–Ga": [2.23, 2.23], "N–N": [1.57, 1.57]}, "least_and_greatest_bond_angle_deg": [81, 135]}, "at_the_core": {"ang_from_the_core's_middle": 3.7, "side": "away from the extra half-plane (stretched)", "clean_site's_Voronoi_volume_percent_over_the_crystal's": 14.3, "clean_site's_neighbours": {"N": 4}, "electron's_potential_energy_at_the_clean_site_over_the_far_atoms'_eV": -0.39, "nearest_atoms": "4 N at 2.08–2.13 Å", "ang_off_its_site": 0.06, "host_atoms_that_moved_over_0.3_bonds": 0, "Lowdin_charge_e": 1.43, "moment_added_to_the_cell_muB": 0.0, "charge_correction_eV": 0.05, "atoms": ["Sn 0.00 0.00 0.00", "N 0.00 1.99 -0.61", "N 0.00 -0.02 2.09", "N 1.90 -0.73 -0.62", "N -1.90 -0.75 -0.62", "N 0.00 -0.01 -3.14", "Ga 0.00 1.93 -2.61", "Ga 0.00 1.93 2.65", "Ga 1.92 -0.73 -2.60", "Ga -1.91 -0.75 -2.60", "Ga -1.72 2.88 0.04", "Ga 1.72 2.88 0.04", "Ga 1.93 -0.73 2.66", "Ga -1.93 -0.75 2.67", "Ga 2.22 -2.57 0.04", "Ga -2.22 -2.59 0.04"]}, "in_the_perfect_crystal": {"nearest_atoms": "4 N at 2.04–2.05 Å", "ang_off_its_site": 0.0, "host_atoms_that_moved_over_0.3_bonds": 0, "Lowdin_charge_e": 1.46, "moment_added_to_the_cell_muB": 0.0, "charge_correction_eV": 0.06, "atoms": ["Sn 0.00 0.00 0.00", "N -1.67 -0.97 -0.66", "N 0.00 1.93 -0.66", "N 1.67 -0.97 -0.66", "N 0.00 0.00 2.05", "N 0.00 0.00 -3.19", "Ga 1.62 -0.94 -2.63", "Ga -1.62 -0.94 -2.63", "Ga 0.00 1.87 -2.63", "Ga -1.63 -0.94 2.64", "Ga 0.00 1.88 2.64", "Ga 1.63 -0.94 2.64", "Ga -1.63 2.81 0.02", "Ga -3.25 0.01 0.02", "Ga 3.25 0.01 0.02", "Ga 1.63 2.81 0.02", "Ga 1.62 -2.81 0.02", "Ga -1.62 -2.82 0.02"]}}, "run_times": ["r²SCAN relaxation of the host alone in the dipole's cell, with a search for lower electronic states, in our DFT code (680 atoms): 716 s on 32 vCPUs (AMD EPYC).", "a search of a defect's sites and shapes, with the learned potential PET-MAD, 2 runs (672 to 680 atoms): 165 to 182 s each on 16 vCPUs (Intel Xeon).", "r²SCAN relaxation of the defect in the dipole's cell, with a search for lower electronic states, in our DFT code, 16 runs (680 atoms): 1,011 to 3,821 s each on 32 vCPUs (AMD EPYC, Intel Xeon).", "relaxations with a learned potential, and not DFT, 8 runs (672 to 680 atoms): 6 to 19 s each on one shared H100.", "r²SCAN relaxation of the defect in the dipole's cell, with a search for lower electronic states, in our DFT code, 8 runs (680 atoms): 44 to 107 s each on one H100.", "r²SCAN relaxation of the host after the guest has left, in the dipole's cell, with a search for lower electronic states, in our DFT code, 2 runs (680 atoms): 55 to 59 s each on one H100.", "r²SCAN relaxation of the host after the guest has left, in the dipole's cell, with a search for lower electronic states, in our DFT code (680 atoms): 2,515 s on 32 vCPUs (AMD EPYC).", "HSE06 single point of the defect in the dipole's cell, with a search for lower electronic states, in our DFT code, 2 runs (680 atoms): 78 to 79 s each on one H200.", "HSE06 single point of the host alone in the dipole's cell, with a search for lower electronic states, in our DFT code (680 atoms): 82 s on one H200.", "HSE06 single point of the defect in the dipole's cell, with a search for lower electronic states, in our DFT code, 3 runs (680 atoms): 91 to 100 s each on one H100.", "r²SCAN relaxation of carriers that the clean core traps, in the dipole's cell, with a search for lower electronic states, in our DFT code, 8 runs (680 atoms): 849 to 7,930 s each on 32 vCPUs (AMD EPYC, Intel Xeon).", "HSE06 single point of carriers that the clean core traps, in the dipole's cell, with a search for lower electronic states, in our DFT code (680 atoms): 81 s on one H200.", "HSE06 single point of carriers that the clean core traps, in the dipole's cell, with a search for lower electronic states, in our DFT code, which lacked memory, which ended unfinished, 2 runs: 1,115 to 1,373 s each on 60 vCPUs (Intel Xeon).", "HSE06 single point of carriers that the clean core traps, in the dipole's cell, with a search for lower electronic states, in our DFT code (680 atoms): 106 s on one H100.", "HSE06 single point of carriers that the clean core traps, in the dipole's cell, with a search for lower electronic states, in our DFT code (680 atoms): 3,462 s on 32 vCPUs (Intel Xeon).", "dielectric-dependent r²SCAN hybrid single point of the defect in the dipole's cell, with a search for lower electronic states, in our DFT code (680 atoms): 112 s on one H100.", "dielectric-dependent r²SCAN hybrid single point of the host alone in the dipole's cell, with a search for lower electronic states, in our DFT code (680 atoms): 101 s on one H200.", "r²SCAN relaxation of the host alone in the perfect supercell, with a search for lower electronic states, in our DFT code (672 atoms): 531 s on 32 vCPUs (AMD EPYC).", "r²SCAN relaxation of the defect in the perfect supercell, with a search for lower electronic states, in our DFT code, 3 runs (672 atoms): 1,027 to 3,079 s each on 32 vCPUs (AMD EPYC).", "HSE06 single point of the defect in the perfect supercell, with a search for lower electronic states, in our DFT code (672 atoms): 77 s on one H200.", "HSE06 single point of the host alone in the perfect supercell, with a search for lower electronic states, in our DFT code (672 atoms): 81 s on one H100.", "dielectric-dependent r²SCAN hybrid single point of the defect in the perfect supercell, with a search for lower electronic states, in our DFT code (672 atoms): 108 s on one H200.", "dielectric-dependent r²SCAN hybrid single point of the host alone in the perfect supercell, with a search for lower electronic states, in our DFT code (672 atoms): 99 s on one H200."]}